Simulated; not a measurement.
{"defect": "Al in place of As (an antisite)", "place": "2.2 Å into the In₀.₅Al₀.₅As from interface 1, the (001) interface of In₀.₅Ga₀.₅As under In₀.₅Al₀.₅As", "stack": "In₀.₅Al₀.₅As on In₀.₅Ga₀.₅As(001)", "series": ["Al on the As site of In₀.₅Al₀.₅As in a stack of In₀.₅Al₀.₅As on In₀.₅Ga₀.₅As(001), by its depth at interface 1, the (001) interface of In₀.₅Ga₀.₅As under In₀.₅Al₀.₅As"], "model": "The clean cell has 192 atoms and is 11.8 × 11.8 Å in the plane. It repeats 19 Å of In₀.₅Ga₀.₅As and 16 Å of In₀.₅Al₀.₅As, with no vacuum. The cell is a coherent (001) superlattice of 19 Å of In₀.₅Ga₀.₅As and 16 Å of In₀.₅Al₀.₅As, with InP's r²SCAN lattice constant in the plane (a = 5.907 Å). The In₀.₅Ga₀.₅As is stretched by 0.3%. The In₀.₅Al₀.₅As is stretched by 0.3%. An alloy is ordered, so that each site's four neighbours have their sublattice's mean composition, and its band edges differ somewhat from a random one's. It was built from the ideal lattices, and r²SCAN relaxed its atoms and its period.", "method": "Plane-wave PAW DFT in our DFT code, with waves that fade out about a cutoff of 510 eV and end at 561, the one k-point (¼, ¼, ¼) and 0.01 eV of Gaussian smearing. The meta-GGA r²SCAN and the screened hybrid HSE06 each relaxed all the atoms, at a fixed lattice. The learned potential PET-MAD, which knows no charge, relaxed 46 starts near this site and proposed 10 forms. Rough neutral single points, and then the relaxed states' orbitals, suggested which charges could be stable with the Fermi level between about -0.2 and 1.2 eV on HSE06's scale below. No charge past ±4 was tried, nor past ±2 in a cell that differs from the clean one only by an O atom or an added H. r²SCAN relaxed the likeliest forms, and some that were built by rule, with the charge +4, +3, +2, +1, 0, −1 or −2. In each charge that it held, it also relaxed any new form among the lowest two that another learned potential found from those forms and 32 or more distortions. That search had two rounds, whose starts and forms are counted together, repeats included. The second had more and other distortions, and handed up to twice as many forms to r²SCAN. HSE06 relaxed the lowest of them and further starts, with the charge +2, +1, 0, −1 or −2. Each charge's lowest state was then solved again, in every functional, with a free spin and a search for lower electronic states. A charge counts only if it stays at the defect. Its periodic images are removed by this study's own solution of Komsa and Pasquarello's model, with a Gaussian charge and a fitted dipole between layers of calculated permittivity, lined up at the far atoms. As a check, HSE06 relaxed each state again in a cell of twice the area, without that search. A layer's band edges are calculated apart, in the same functional on a k-mesh, and lined up by the potential at its inner atoms. They are the bulk material's, and lack a thin layer's confinement, though a monolayer's are those of the lone sheet. A crystal's have r²SCAN's shift from spin–orbit coupling, which nothing else has, and a glass's lie in the tails of its bands. No energy has vibrations or temperature.", "known_errors": "Against 10 measured levels of dangling bonds at Si and SiC under SiO₂, HSE06 was 0.58 eV off on average (28% of the gap). That failed our check, as it did no better between like cases than predicting no change. On Si its +1/0 levels were on average 0.31 eV too low (28%), and its 0/−1 levels 0.13 eV too high (12%). On SiC those of a C adatom over a second-layer C, which may not be the measured centre, were 2.01 eV too high (62%). Against 46 measured levels of main-group defects in bulk crystals, placed in the middle of such stacks' channels, HSE06 gave a value for 43, and was 0.13 eV off on average (7% of the gap). That missed our marks, but beat predicting no change between like cases. Against 24 measured levels of transition metals placed likewise, HSE06 was 0.18 eV off on average (13% of the gap). That passed our check. Against 7 measured valence offsets of heterojunctions, HSE06 was 0.12 eV off on average (23% of their size). That missed our marks, but beat predicting no change between like cases. HSE06's isotropic hyperfine couplings were a median of 22% from 9 measured ones. That missed our marks, but beat predicting no change between like cases. This stack's HSE06 barrier for holes from In₀.₅Ga₀.₅As into In₀.₅Al₀.₅As, as a mean over its interfaces, is 0.00 eV (1%) over the median of 2 laboratories' measurements. A 4×4 k-mesh moved r²SCAN's formation energies of seven defects by up to 0.03 eV (about 1%) in a stack on Si that is 12 Å wide, and a Si vacancy's by 0.18 eV (about 5%) in one of 11 Å. The search for forms had one round unless the method says two, and it can miss a lower one, above all in a glass. After one round, a harder search put some charge over 0.1 eV lower in r²SCAN in 18 of 70 random defects, by 0.55 eV on average (19% of those formation energies) and up to 1.3. After two, a third round did so in 8 of 50 others, by 0.47 eV on average (23% of those formation energies) and up to 1.0. A state with fewer than two unpaired electrons had our DFT code's light search for lower electronic states, and its standard one lowered none of 180 such states. In 139 defects, VASP's r²SCAN levels on the same structures differed by 0.02 eV on average (0.8% of the first layer's HSE06 gap).", "notes": ["At a level outside the gap of In₀.₅Ga₀.₅As, one of the two charges would in time give its carrier to those bands. It stays at the defect here, since this thin cell's gap is wider or its own atoms hold it."], "conventions": "Edges, levels and orbitals count from each functional's own valence edge of In₀.₅Ga₀.₅As, where that layer comes nearest to the defect. A formation energy has the Fermi level there, and exchanges atoms with fcc Al and grey As. A solid element has its r²SCAN structure, with rVV10 for As, a dense k-mesh, and no spin unless it's Cr, Mn, Fe, Co or Ni. A hybrid's energy for a metal is a doubtful zero, as the program often warned there of an unstable state, and its search lowered Co and Ni by 0.1 to 0.3 eV an atom. Atoms keep their numbers in the clean stack. The near atoms' places count from the defect's centre, with z across the layers. Each is at its periodic image nearest that, so a bond may cross the cell's edge. An IAO charge is an atom's charge in our DFT code's intrinsic atomic orbitals. A distortion includes any shift of whole layers against each other, which so small a cell can exaggerate.", "the_site_in_the_clean_stack_in_HSE06": {"atoms": [{"atom": "As117", "bonds_angstrom": ["Al 2.482", "Al 2.482", "In 2.623", "In 2.625"], "bond_angles_degrees": [104.8, 108.4, 109.7, 109.8, 109.8, 113.9], "iao_charge": -0.29}]}, "band_edges_eV": {"HSE06": {"In₀.₅Ga₀.₅As": {"valence": 0.0, "conduction": 0.51}, "In₀.₅Al₀.₅As": {"valence": -0.22, "conduction": 1.11}}, "HISS": {"In₀.₅Ga₀.₅As": {"valence": 0.0, "conduction": 0.83}, "In₀.₅Al₀.₅As": {"valence": -0.24, "conduction": 1.47}}, "TASK": {"In₀.₅Ga₀.₅As": {"valence": 0.0, "conduction": 0.82}, "In₀.₅Al₀.₅As": {"valence": -0.26, "conduction": 1.62}}, "r²SCAN": {"In₀.₅Ga₀.₅As": {"valence": 0.0, "conduction": 0.19}, "In₀.₅Al₀.₅As": {"valence": -0.22, "conduction": 0.85}}, "G₀W₀ from HSE06, in the bulk crystal, on HSE06's scale, with no like correction to the defect's levels": {"known_error": "G₀W₀'s edges aren't shown to be better than the hybrids'. It has no vertex terms or vibrations, its gap of Si is 1.41 eV, or 26% over the 1.12 measured at room temperature, and a start from r²SCAN made seven crystals' gaps 6 to 15% narrower.", "In₀.₅Ga₀.₅As": {"valence": -0.54, "conduction": 0.13}, "In₀.₅Al₀.₅As": {"valence": -0.81, "conduction": 0.78}}}, "lowest held charges as the Fermi level rises through the gap of In₀.₅Ga₀.₅As": {"HSE06": ["0", "−1"], "HISS": ["+1", "0", "−1"], "TASK": ["0", "−1", "−2"], "r²SCAN": ["0"]}, "charge_transition_levels": [{"charges": "+2/+1", "eV": {"HSE06": -0.33, "HISS": -0.3, "TASK": -0.48}, "against In₀.₅Ga₀.₅As": {"under the valence edge": ["HSE06", "HISS", "TASK"]}, "in_HSE06": {"both_charges_can_be_the_lowest": true, "from the edges of In₀.₅Ga₀.₅As, eV": {"over_valence": -0.33, "under_conduction": 0.85}, "from the edges of In₀.₅Al₀.₅As, eV": {"over_valence": -0.11, "under_conduction": 1.45}, "at the fixed atoms of charge +2": {"vertical_level_eV": -0.11, "relaxation_energy_eV": 0.23}, "eV in a cell of twice the area": -0.36}}, {"charges": "+1/0", "eV": {"HSE06": -0.02, "HISS": 0.1, "TASK": -0.1, "r²SCAN": -0.12}, "against In₀.₅Ga₀.₅As": {"under the valence edge": ["HSE06", "TASK", "r²SCAN"], "in the gap": ["HISS"]}, "in_HSE06": {"both_charges_can_be_the_lowest": true, "from the edges of In₀.₅Ga₀.₅As, eV": {"over_valence": -0.02, "under_conduction": 0.53}, "from the edges of In₀.₅Al₀.₅As, eV": {"over_valence": 0.2, "under_conduction": 1.13}, "at the fixed atoms of charge +1": {"vertical_level_eV": 0.25, "relaxation_energy_eV": 0.26}, "at the fixed atoms of charge 0": {"vertical_level_eV": -0.2, "relaxation_energy_eV": 0.18}, "eV in a cell of twice the area": -0.07}}, {"charges": "0/−1", "eV": {"HSE06": 0.49, "HISS": 0.58, "TASK": 0.35, "r²SCAN": 0.24}, "against In₀.₅Ga₀.₅As": {"in the gap": ["HSE06", "HISS", "TASK"], "over the conduction edge": ["r²SCAN"]}, "in_HSE06": {"both_charges_can_be_the_lowest": true, "that without the shift of the whole In₀.₅Ga₀.₅As against the rest": 5.2, "from the edges of In₀.₅Ga₀.₅As, eV": {"over_valence": 0.49, "under_conduction": 0.03}, "from the edges of In₀.₅Al₀.₅As, eV": {"over_valence": 0.71, "under_conduction": 0.62}, "at the fixed atoms of charge 0": {"vertical_level_eV": 0.77, "relaxation_energy_eV": 0.28}, "at the fixed atoms of charge −1": {"vertical_level_eV": 0.24, "relaxation_energy_eV": 0.25}, "eV in a cell of twice the area": 0.5}}, {"charges": "−1/−2", "eV": {"HSE06": 0.84, "HISS": 1.02, "TASK": 0.79, "r²SCAN": 0.64}, "against In₀.₅Ga₀.₅As": {"over the conduction edge": ["HSE06", "HISS", "r²SCAN"], "in the gap": ["TASK"]}, "in_HSE06": {"both_charges_can_be_the_lowest": true, "from the edges of In₀.₅Ga₀.₅As, eV": {"over_valence": 0.84, "under_conduction": -0.33}, "from the edges of In₀.₅Al₀.₅As, eV": {"over_valence": 1.06, "under_conduction": 0.27}, "at the fixed atoms of charge −1": {"vertical_level_eV": 1.06, "relaxation_energy_eV": 0.22}, "at the fixed atoms of charge −2": {"vertical_level_eV": 0.62, "relaxation_energy_eV": 0.22}, "eV in a cell of twice the area": 0.84}}], "U = E(q+1) + E(q−1) − 2E(q), in eV, by q": {"+1": {"HSE06": 0.32, "HISS": 0.4, "TASK": 0.38}, "0": {"HSE06": 0.51, "HISS": 0.48, "TASK": 0.45, "r²SCAN": 0.37}, "−1": {"HSE06": 0.35, "HISS": 0.44, "TASK": 0.44, "r²SCAN": 0.4}}, "charge_states": [{"charge": "+2", "formation_energy_eV": {"HSE06": 3.62, "HISS": 3.77}, "in_HSE06": {"net_spin_moment_mu_B": 0, "atoms": [{"atom": "Al193", "bonds_angstrom": {"Al109": 2.518, "In108": 2.822, "Al126": 2.837}, "bond_angles_degrees": [101.6, 117.1, 127.8], "iao_charge": 0.07}], "new_bonds_angstrom": {"In108–Al193": 2.82, "Al109–Al193": 2.52, "Al126–Al193": 2.84}, "largest_move_of_a_host_atom_angstrom": {"within 5 Å": 0.44, "beyond": 0.14}, "localised_orbitals": [{"eV": -0.08, "spin": "both", "filling": 0.0, "share_on_the_near_atoms": 0.7, "largest_shares": {"Al193": 0.23, "Al126": 0.12, "In108": 0.08, "As129": 0.07}}, {"eV": 0.22, "spin": "both", "filling": 0.0, "share_on_the_near_atoms": 0.72, "largest_shares": {"Al193": 0.24, "In123": 0.18, "As133": 0.07, "As102": 0.06}}], "included_correction_for_periodic_images_eV": 0.13, "near_atoms_angstrom": {"Al193": [0.03, -0.03, -0.11], "Al109": [-1.19, -1.66, -1.59], "Al126": [-1.08, 1.81, 1.74], "In108": [2.06, 1.52, -1.31], "In123": [2.18, -1.49, 1.6], "As129": [-2.3, 0.02, 2.87], "As114": [-2.35, 2.92, -0.03], "As97": [-2.45, -0.05, -2.99], "As113": [-2.46, -3.04, -0.02], "As102": [0.33, 2.82, -2.85], "As133": [0.33, -2.87, 2.84], "As101": [0.31, -3.03, -2.99], "As134": [0.45, 3.1, 3.06], "In121": [-3.96, -1.47, 1.44], "In106": [-3.99, 1.43, -1.49], "As99": [3.48, -0.03, -2.89], "As115": [3.55, -2.97, -0.05]}}, "change of HSE06's formation energy in a cell of twice the area, eV": 0.1}, {"charge": "+1", "formation_energy_eV": {"HSE06": 3.29, "HISS": 3.47, "r²SCAN": 3.4}, "in_HSE06": {"net_spin_moment_mu_B": 1, "atoms": [{"atom": "Al193", "bonds_angstrom": {"Al109": 2.519, "Al126": 2.672, "In108": 2.763, "In123": 2.945}, "bond_angles_degrees": [84.6, 106.0, 106.9, 111.2, 115.1, 125.4], "iao_charge": -0.03}], "new_bonds_angstrom": {"In108–Al193": 2.76, "Al109–Al193": 2.52, "In123–Al193": 2.95, "Al126–Al193": 2.67}, "largest_move_of_a_host_atom_angstrom": {"within 5 Å": 0.29, "beyond": 0.14}, "hirshfeld_spins": {"Al193": 0.26, "Al126": 0.18, "As114": 0.07, "As129": 0.06}, "hyperfine_couplings_MHz": [{"atom": "In108", "isotope": "In-115", "isotropic": 127.5, "principal_values": [104.0, 107.9, 170.7]}, {"atom": "Al126", "isotope": "Al-27", "isotropic": 54.6, "principal_values": [31.1, 32.0, 100.6]}, {"atom": "As129", "isotope": "As-75", "isotropic": 56.0, "principal_values": [33.1, 35.1, 99.7]}, {"atom": "As114", "isotope": "As-75", "isotropic": 49.5, "principal_values": [24.2, 26.2, 98.1]}], "localised_orbitals": [{"eV": 0.24, "spin": "down", "filling": 0.0, "share_on_the_near_atoms": 0.74, "largest_shares": {"Al193": 0.24, "Al126": 0.16, "In108": 0.06, "As129": 0.06}}, {"eV": 0.38, "spin": "up", "filling": 0.0, "share_on_the_near_atoms": 0.7, "largest_shares": {"Al193": 0.22, "In123": 0.16, "As133": 0.08, "As102": 0.08}}, {"eV": 0.45, "spin": "down", "filling": 0.0, "share_on_the_near_atoms": 0.71, "largest_shares": {"Al193": 0.22, "In123": 0.16, "As133": 0.08, "As102": 0.07}}], "included_correction_for_periodic_images_eV": 0.04, "near_atoms_angstrom": {"Al193": [0.05, -0.01, -0.06], "Al109": [-1.16, -1.63, -1.57], "Al126": [-1.11, 1.67, 1.65], "In108": [2.13, 1.36, -1.25], "In123": [2.18, -1.37, 1.45], "As129": [-2.4, 0.04, 2.96], "As114": [-2.4, 2.97, 0.0], "As97": [-2.45, -0.05, -2.98], "As113": [-2.46, -3.01, -0.01], "As102": [0.37, 2.76, -2.78], "As133": [0.35, -2.79, 2.79], "As101": [0.32, -3.02, -2.97], "As134": [0.37, 3.05, 3.01], "In121": [-3.97, -1.46, 1.46], "In106": [-3.97, 1.45, -1.47], "As99": [3.56, -0.04, -2.94], "As115": [3.57, -2.96, -0.06]}}, "change of HSE06's formation energy in a cell of twice the area, eV": 0.08}, {"charge": "0", "formation_energy_eV": {"HSE06": 3.27, "HISS": 3.56, "r²SCAN": 3.28}, "in_HSE06": {"net_spin_moment_mu_B": 0, "atoms": [{"atom": "Al193", "bonds_angstrom": {"Al109": 2.501, "Al126": 2.503, "In108": 2.755, "In123": 2.857}, "bond_angles_degrees": [78.0, 108.9, 109.1, 109.7, 110.1, 129.2], "iao_charge": -0.13}], "new_bonds_angstrom": {"In108–Al193": 2.75, "Al109–Al193": 2.5, "In123–Al193": 2.86, "Al126–Al193": 2.5}, "largest_move_of_a_host_atom_angstrom": {"within 5 Å": 0.42, "beyond": 0.21}, "localised_orbitals": [{"eV": 0.76, "spin": "both", "filling": 0.0, "share_on_the_near_atoms": 0.68, "largest_shares": {"Al193": 0.2, "In123": 0.14, "In108": 0.09, "As102": 0.08}}], "included_correction_for_periodic_images_eV": 0.0, "near_atoms_angstrom": {"Al193": [0.0, 0.0, 0.0], "Al109": [-1.06, -1.62, -1.58], "Al126": [-1.08, 1.6, 1.6], "In108": [2.16, 1.21, -1.2], "In123": [2.2, -1.27, 1.31], "As97": [-2.43, -0.06, -2.95], "As113": [-2.44, -2.98, -0.03], "As102": [0.39, 2.71, -2.71], "As114": [-2.43, 3.01, 0.06], "As133": [0.37, -2.71, 2.73], "As129": [-2.45, 0.09, 3.0], "As101": [0.34, -3.06, -2.99], "As134": [0.33, 3.06, 3.01], "In106": [-3.94, 1.46, -1.43], "In121": [-3.95, -1.44, 1.48], "As115": [3.59, -2.96, -0.08], "As99": [3.61, -0.07, -2.96]}}, "change of HSE06's formation energy in a cell of twice the area, eV": 0.02}, {"charge": "−1", "formation_energy_eV": {"HSE06": 3.76, "HISS": 4.14, "r²SCAN": 3.52}, "in_HSE06": {"net_spin_moment_mu_B": 1, "atoms": [{"atom": "Al193", "bonds_angstrom": {"Al109": 2.492, "Al126": 2.495, "In108": 2.626, "In123": 2.707}, "bond_angles_degrees": [91.4, 109.2, 109.6, 109.9, 110.1, 122.3], "iao_charge": -0.28}], "new_bonds_angstrom": {"In108–Al193": 2.63, "Al109–Al193": 2.49, "In123–Al193": 2.71, "Al126–Al193": 2.49}, "largest_move_of_a_host_atom_angstrom": {"within 5 Å": 0.24, "beyond": 0.08}, "hirshfeld_spins": {"Al193": 0.22, "In123": 0.21, "In108": 0.09, "As133": 0.08}, "hyperfine_couplings_MHz": [{"atom": "In123", "isotope": "In-115", "isotropic": 1145.9, "principal_values": [1046.8, 1053.6, 1337.4]}, {"atom": "In108", "isotope": "In-115", "isotropic": 670.9, "principal_values": [632.0, 645.1, 735.5]}, {"atom": "As133", "isotope": "As-75", "isotropic": 140.9, "principal_values": [111.2, 113.8, 197.6]}, {"atom": "As102", "isotope": "As-75", "isotropic": 125.1, "principal_values": [99.4, 101.1, 174.8]}], "localised_orbitals": [{"eV": 0.04, "spin": "down", "filling": 1.0, "share_on_the_near_atoms": 0.66, "largest_shares": {"Al193": 0.19, "Al109": 0.14, "In108": 0.07, "As97": 0.05}}, {"eV": 0.1, "spin": "up", "filling": 1.0, "share_on_the_near_atoms": 0.7, "largest_shares": {"Al193": 0.2, "Al126": 0.15, "As114": 0.06, "As129": 0.05}}, {"eV": 0.18, "spin": "down", "filling": 1.0, "share_on_the_near_atoms": 0.72, "largest_shares": {"Al193": 0.2, "Al126": 0.15, "In108": 0.07, "As129": 0.06}}, {"eV": 0.26, "spin": "up", "filling": 1.0, "share_on_the_near_atoms": 0.72, "largest_shares": {"Al193": 0.19, "In123": 0.14, "As102": 0.08, "In108": 0.08}}, {"eV": 1.06, "spin": "down", "filling": 0.0, "share_on_the_near_atoms": 0.74, "largest_shares": {"Al193": 0.2, "In123": 0.18, "In108": 0.07, "As133": 0.07}}], "included_correction_for_periodic_images_eV": 0.02, "near_atoms_angstrom": {"Al193": [0.18, -0.01, 0.01], "Al109": [-1.02, -1.56, -1.53], "Al126": [-1.03, 1.53, 1.55], "In108": [2.03, 1.31, -1.3], "In123": [2.05, -1.38, 1.41], "As97": [-2.39, -0.03, -2.95], "As113": [-2.4, -2.97, -0.02], "As114": [-2.38, 3.0, 0.04], "As129": [-2.42, 0.06, 3.0], "As102": [0.4, 2.85, -2.84], "As133": [0.36, -2.87, 2.87], "As101": [0.35, -3.03, -2.98], "As134": [0.33, 3.03, 3.0], "In106": [-3.93, 1.47, -1.43], "In121": [-3.93, -1.45, 1.48], "As115": [3.58, -2.95, -0.03], "As99": [3.6, 0.0, -2.95]}}, "change of HSE06's formation energy in a cell of twice the area, eV": 0.03}, {"charge": "−2", "formation_energy_eV": {"HSE06": 4.6, "HISS": 5.16, "r²SCAN": 4.16}, "in_HSE06": {"net_spin_moment_mu_B": 0, "atoms": [{"atom": "Al193", "bonds_angstrom": {"Al126": 2.475, "Al109": 2.475, "In123": 2.561, "In108": 2.569}, "bond_angles_degrees": [99.5, 107.2, 108.2, 110.2, 110.9, 119.0], "iao_charge": -0.41}], "new_bonds_angstrom": {"In108–Al193": 2.57, "Al109–Al193": 2.48, "In123–Al193": 2.56, "Al126–Al193": 2.47}, "largest_move_of_a_host_atom_angstrom": {"within 5 Å": 0.15, "beyond": 0.06}, "localised_orbitals": [{"eV": 0.34, "spin": "both", "filling": 1.0, "share_on_the_near_atoms": 0.71, "largest_shares": {"Al193": 0.21, "Al109": 0.17, "In108": 0.07, "As113": 0.05}}, {"eV": 0.49, "spin": "both", "filling": 1.0, "share_on_the_near_atoms": 0.74, "largest_shares": {"Al193": 0.21, "Al126": 0.15, "In108": 0.1, "As129": 0.06}}, {"eV": 0.65, "spin": "both", "filling": 1.0, "share_on_the_near_atoms": 0.75, "largest_shares": {"Al193": 0.2, "In123": 0.18, "As133": 0.08, "In108": 0.06}}], "included_correction_for_periodic_images_eV": 0.11, "near_atoms_angstrom": {"Al193": [0.25, -0.02, 0.03], "Al109": [-0.99, -1.5, -1.51], "Al126": [-1.01, 1.53, 1.48], "In108": [1.9, 1.39, -1.35], "In123": [1.92, -1.4, 1.41], "As113": [-2.37, -2.96, -0.01], "As97": [-2.39, 0.0, -2.96], "As129": [-2.38, 0.04, 2.99], "As114": [-2.38, 3.03, 0.02], "As102": [0.38, 2.96, -2.91], "As133": [0.38, -2.96, 2.95], "As101": [0.35, -3.01, -2.97], "As134": [0.34, 3.01, 2.99], "In106": [-3.93, 1.48, -1.43], "In121": [-3.92, -1.46, 1.48], "As99": [3.57, 0.04, -2.92], "As115": [3.59, -2.94, 0.03]}}, "change of HSE06's formation energy in a cell of twice the area, eV": 0.03}], "charges_tried_and_not_held": {"r²SCAN": {"+4": "a hole lay in the stack's own filled states, wholly or in part", "+3": "a hole lay in the stack's own filled states, wholly or in part", "+2": "a hole lay in the stack's own filled states, wholly or in part"}}, "agreement_of_the_functionals": {"formation_energies_of_one_sign": "5 of 5"}, "run_times": ["r²SCAN relaxation in our DFT code (192 atoms): 98 s on 16 vCPUs (AMD EPYC).", "search of the defect's forms with the learned potential PET-MAD, 2 runs (192 atoms): 90 to 126 s each on 16 vCPUs (AMD EPYC).", "r²SCAN single point with a search for lower states in our DFT code (192 atoms): 137 s on 32 vCPUs (AMD EPYC).", "r²SCAN rough single points on the proposed forms in our DFT code, 2 runs (192 atoms): 70 to 259 s each on 16 vCPUs (AMD EPYC 9755).", "r²SCAN relaxation in our DFT code, 34 runs (192 atoms): 14 to 67 s each on one H100.", "relaxations with a learned potential, and not DFT, 8 runs (192 atoms): 3 to 13 s each on one shared H100.", "r²SCAN single point with a search for lower states in our DFT code, 4 runs (192 atoms): 18 to 27 s each on one H100.", "HSE06 relaxation in our DFT code (192 atoms): 211 s on 32 vCPUs (AMD EPYC).", "HSE06 single point with a search for lower states in our DFT code (192 atoms): 59 s on one H200.", "HSE06 relaxation in our DFT code, 11 runs (192 to 384 atoms): 19 to 195 s each on one H100.", "HSE06 single point with a search for lower states in our DFT code, 12 runs (192 atoms): 61 to 142 s each on one H100.", "HISS single point with a search for lower states in our DFT code, 6 runs (192 atoms): 79 to 100 s each on one H100.", "TASK single point with a search for lower states in our DFT code, 5 runs (192 atoms): 16 to 39 s each on one H100.", "TASK single point with a search for lower states in our DFT code (192 atoms): 144 s on 32 vCPUs (AMD EPYC)."]}